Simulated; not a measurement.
{"formula": "C2H6N6", "space_group": "P2_1/c", "property": "band gap", "method": {"name": "HSE06, without phonons or spin–orbit coupling, but for the values that name the coupling", "program": "dft", "known_error": "In our tests on crystals of molecules or rare-gas atoms, HSE06's gap was 2 to 4.6 eV narrower than our G₀W₀'s and 3.8 narrower than one measured band gap, though 0.3 above one edge of absorption."}, "notes": ["HSE06's band edges were sought on its k-mesh, at points where the ground state's bands lie at or near their edges, and where its own levels pointed to a narrower gap. So a place that symmetry doesn't fix is usually taken from those bands, and is only rough.", "Coordinates of k are in the reciprocal axes of the conventional cell."], "caution": "The crystal's structure or ground state is in some doubt; see the notes after the results.", "values": {"band_gap_eV": 5.27, "gap_type": "indirect, but nearly direct", "valence_top_at": "near k = (0.2, 0, 0.13)", "conduction_bottom_at": "zone-boundary point k = (0.5, 0.5, 0)", "least_direct_gap_eV": 5.29, "least_direct_gap_at": "zone-boundary point k = (0.5, 0, 0)", "band_gap_with_spin_orbit_eV": 5.27}, "structure": {"cell": {"a": 3.567, "b": 12.987, "c": 9.886, "beta": 95.29}, "sites": [["C", "4e", -0.0357, 0.0774, 0.1292], ["C", "4e", 0.3006, 0.7115, 0.238], ["H", "4e", 0.1142, 0.1356, 0.0755], ["H", "4e", 0.1725, 0.0094, 0.6361], ["H", "4e", 0.2042, 0.0614, 0.4065], ["H", "4e", 0.1476, 0.0117, 0.1528], ["H", "4e", 0.2806, 0.5519, 0.4364], ["H", "4e", 0.3735, 0.7375, 0.0232], ["N", "4e", 0.079, 0.5645, 0.1198], ["N", "4e", 0.1443, 0.6183, 0.2432], ["N", "4e", 0.385, 0.7259, 0.8442], ["N", "4e", 0.4002, 0.7411, 0.6257], ["N", "4e", 0.4544, 0.148, 0.8369], ["N", "4e", 0.4665, 0.1405, 0.708]], "relaxed_in": "r²SCAN+rVV10", "starting_structure": "a measured one from the Crystallography Open Database"}, "ground_state": {"method": "r²SCAN+rVV10", "program": "dft", "energy_above_hull_meV_per_atom": 285, "band_gap_eV": 4.15, "magnetic_order": "none"}, "notes_on_the_results": {"notes": ["Spin–orbit coupling doesn't change the gap in r²SCAN on this structure, and so is taken not to change HSE06's.", "The remaining notes are on the crystal's structure and ground state.", "Its volume ends 7% smaller and its cell's a ends 8% shorter than in the measured structure from which it began. The calculation leaves out thermal and zero-point expansion."]}, "run_times": {"this_property": ["HSE06 single point with band energies (56 atoms, 12 k-points, bands at 6 k-points): 29 s on 16 vCPUs (Intel Xeon).", "r²SCAN single point, 2 runs (56 atoms): 4 s (20 k-points) and 7 s (84 k-points) on 16 vCPUs (AMD EPYC).", "r²SCAN single point with band energies, 3 runs (56 atoms, 20 k-points): from 7 s (bands at 50 k-points) to 28 s (bands at 69 k-points) on 16 vCPUs, summing to 45 s.", "r²SCAN+SOC single point with band energies (56 atoms, 20 k-points, with a search for the band edges over many further k-points): 23 s on 16 vCPUs (Intel Xeon).", "Together these used 29 vCPU-minutes.", "Of these, the runs added for a study of the band edges with spin–orbit coupling (methods run: r²SCAN, r²SCAN+SOC) used 21 vCPU-minutes.", "A calculation may also rest on runs that weren't added for it."]}}